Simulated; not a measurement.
{"series": "N2H4* → 2 NH2* on Ir(111)", "what_changes": "the layer that covers the face", "about": "These values are gathered from the members' own records, and the series may have further members that aren't given here. A pair of members is compared in the methods that have both. The methods disagree on it if two put it in opposite orders, each by more than any stated margin, and it's otherwise too close to tell if one is within that margin. Signs are counted likewise. A percentage is null where the mean size is within the margin. Agreement between methods doesn't show that they're right.", "quantities": [{"quantity": "the top above the free molecule, in eV", "methods_and_checks": ["Plane-wave PAW DFT. rev-vdW-DF2 made the structures and vibrations, from starts that learned potentials proposed, and r²SCAN+rVV10, optB88-vdW and RPBE are single points on those structures. optB88-vdW is close kin to rev-vdW-DF2, so their agreement shows little. RPBE has no dispersion, so it binds large fragments too weakly, to the slab and to each other. A star marks what is adsorbed. Energies are electronic, with no zero-point energy unless they say so. PET-MAD ran with D3 dispersion. A covered cell keeps its whole layer, and no barrier to getting through that is counted. Against 15 barriers of small molecules on Ru, Rh, Ir and NiAl, derived from measurements (three are those of functionals that match molecular beams, one of them RPBE), the mean absolute error was 0.41 eV (46% of the mean size) in rev-vdW-DF2, 0.50 (55%) in r²SCAN+rVV10, 0.35 (39%) in optB88-vdW and 0.16 (18%) in RPBE. On average rev-vdW-DF2 put the 7 from the gas 0.56 eV (77%) too low, the 5 splittings on the surface 0.29 eV (31%) too low and the 3 recombinations 0.28 eV (22%) too high. In rev-vdW-DF2, 29 differences between them of over 0.2 eV (0.87 on average) were 58% off, and 86% had the right sign. So rev-vdW-DF2 missed our pass mark (0.2 eV and 25%, with differences under 50% off and 85% right in sign). RPBE met it. Trends between faces are barely tested. No measured case had a halogen, a precursor or a large ligand, or was on Mo or a silicide. That check is of clean faces. Among spectators only two values were checked, water's binding among O on Ru and CO's barrier to burning among O on Rh (with 0.44 of a layer, against the measured 0.5), and the mean absolute error was 0.18 eV (20% of the mean size) in rev-vdW-DF2, 0.33 (37%) in r²SCAN+rVV10, 0.18 (21%) in optB88-vdW and 0.27 (30%) in RPBE. These are too few for a pass."], "members": [{"member": "none", "rev-vdW-DF2": -1.5, "r²SCAN+rVV10": -1.67, "optB88-vdW": -1.46, "RPBE": -0.54}, {"member": "(EtCp)*, 2 in the cell, or 1.2 a nm² (EtCp is ethylcyclopentadienyl, C7H9)", "note": "Its own record lists doubts.", "rev-vdW-DF2": -1.06, "r²SCAN+rVV10": -1.2, "optB88-vdW": -1.04, "RPBE": -0.2}, {"member": "(MeCp)*, 2 in the cell, or 1.2 a nm² (MeCp is methylcyclopentadienyl, C6H7)", "note": "Its own record lists doubts.", "rev-vdW-DF2": -1.13, "r²SCAN+rVV10": -1.29, "optB88-vdW": -1.11, "RPBE": -0.2}, {"member": "(Cp)*, 3 in the cell, or 1.9 a nm² (Cp is cyclopentadienyl, C5H5)", "note": "Its own record lists doubts. ", "rev-vdW-DF2": -1.02, "r²SCAN+rVV10": -1.18, "optB88-vdW": -0.99, "RPBE": 0.11}, {"member": "(EtCp)*, 3 in the cell, or 1.9 a nm² (EtCp is ethylcyclopentadienyl, C7H9)", "note": "Its own record lists doubts.", "rev-vdW-DF2": -0.93, "r²SCAN+rVV10": -1.06, "optB88-vdW": -0.93, "RPBE": -0.02}, {"member": "(MeCp)*, 3 in the cell, or 1.9 a nm² (MeCp is methylcyclopentadienyl, C6H7)", "note": "Its own record lists doubts.", "rev-vdW-DF2": -0.94, "r²SCAN+rVV10": -1.1, "optB88-vdW": -0.94, "RPBE": 0.18}, {"member": "acac*, 3 in the cell, or 1.9 a nm² (acac is acetylacetonate, C5H7O2)", "note": "Its own record lists doubts.", "rev-vdW-DF2": -1.41, "r²SCAN+rVV10": -1.55, "optB88-vdW": -1.43, "RPBE": -0.44}, {"member": "hfac*, 3 in the cell, or 1.9 a nm² (hfac is hexafluoroacetylacetonate, C5HO2F6)", "note": "Its own record lists doubts.", "rev-vdW-DF2": -1.82, "r²SCAN+rVV10": -2.09, "optB88-vdW": -1.86, "RPBE": -0.41}, {"member": "Me-amd*, 4 in the cell, or 2.5 a nm² (Me-amd is N,N'-dimethylacetamidinate, C4H9N2)", "note": "Its own record lists doubts.", "rev-vdW-DF2": -0.9, "r²SCAN+rVV10": -1.09, "optB88-vdW": -0.9, "RPBE": 0.28}, {"member": "CH2CHCH2*, 3 in the cell, or 2.9 a nm²", "note": "Its own record lists doubts. ", "rev-vdW-DF2": -0.95, "r²SCAN+rVV10": -1.05, "optB88-vdW": -0.84, "RPBE": 0.54}, {"member": "PF3*, 3 in the cell, or 2.9 a nm²", "note": "Its own record lists doubts.", "rev-vdW-DF2": -1.49, "r²SCAN+rVV10": -1.61, "optB88-vdW": -1.5, "RPBE": -0.44}, {"member": "acac*, 5 in the cell, or 3.1 a nm² (acac is acetylacetonate, C5H7O2)", "note": "Its own record lists doubts. ", "r²SCAN+rVV10": -1.25, "optB88-vdW": -0.86, "RPBE": 0.84}, {"member": "NH*, 4 in the cell, or 3.9 a nm²", "note": "Its own record lists doubts. ", "rev-vdW-DF2": -0.87, "r²SCAN+rVV10": -1.06, "optB88-vdW": -0.83, "RPBE": 0.15}, {"member": "CO*, 8 in the cell, or 7.8 a nm²", "note": "The saddle's mode hardly changes the reacting N–N distance, so it's mainly another motion, such as a turn, a slide or an approach to the slab. Its own record lists doubts. ", "rev-vdW-DF2": -0.78, "r²SCAN+rVV10": -1.03, "optB88-vdW": -0.78, "RPBE": 0.67}, {"member": "Cl*, 8 in the cell, or 7.8 a nm²", "note": "The saddle's mode hardly changes the reacting N–N distance, so it's mainly another motion, such as a turn, a slide or an approach to the slab. Its own record lists doubts.", "rev-vdW-DF2": -1.13, "r²SCAN+rVV10": -1.24, "optB88-vdW": -1.15, "RPBE": 0.19}, {"member": "F*, 8 in the cell, or 7.8 a nm²", "note": "Its own record lists doubts.", "rev-vdW-DF2": -3.11, "r²SCAN+rVV10": -3.42, "optB88-vdW": -3.14, "RPBE": -1.9}, {"member": "NH*, 8 in the cell, or 7.8 a nm²", "note": "Its own record lists doubts. ", "r²SCAN+rVV10": -0.47, "optB88-vdW": -0.17, "RPBE": 1.03}, {"member": "F*, 14 in the cell, or 13.6 a nm²", "note": "On the lowest proposed path DFT found no saddle, and its products relaxed straight back to the reactants. The path may rise further, so the barrier is a lower bound for it. Its own record lists doubts.", "rev-vdW-DF2": -3.69, "r²SCAN+rVV10": -4.06, "optB88-vdW": -3.72, "RPBE": -2.23}]}]}